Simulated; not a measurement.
{"material": "amorphous SiO₂/largely crystalline HfO₂ with an oxide layer of 75% Ti and 25% Li", "family": "dipole layers between amorphous silica and largely crystalline hafnia", "design": {"dopant": "Li", "codopant": "Ti", "share": 75}, "added_cations_1e14_per_cm2": {"Li": 1.81, "Ti": 5.44}, "method": "Learned potentials made this structure. NEP89 quenched the two films, and PET-MAD relaxed them, and then, with every mass set to 25 u, melted the middle of the stack at 5000 K, held it at 3200 K for 4.5 ps, cooled it to 1400 K in 9 ps and then to 100 K, and relaxed it. r²SCAN at 500 eV (PAW, Γ point, dipole correction) then relaxed it for up to 12 steps, towards 0.12 eV/Å. Atoms tagged 0 stayed where the potentials put them, and those tagged 2 moved as one body. The undoped stacks' and crystalline oxides' values were calculated beforehand in the DFT code, with the same PAW files. A threshold shift is the vacuum step of a blank, which is the same stack with a layer of HfO₂, less this stack's.", "check_against_measurements": "This method missed its check: for six elements, differences between mean shifts were 0.32 V off, where 0.25 was allowed and predicting no change gives 0.44. That supports a large change's direction, and not its size. The other quantities are unchecked. No measured shift was compared for Li. Measured with Ti alone, in other stacks: about +0.25 V for 1 nm of its oxide (Maeng et al., Applied Physics Letters 96, 082905, 2010).", "limits": "There is no silicon channel, gate metal or fixed charge, and the layer was put at the interface by hand. The potentials have no explicit long-range electrostatics. PET-MAD's energies favour large dipoles more than r²SCAN's do, so it probably exaggerates differences between layers. The slab's free faces can set its gap. The melt's height is fixed by an assumed volume for each oxide, which the added thickness mostly repeats.", "note": "This is one small glass. Its step scatters from glass to glass by 0.6 to 1.2 V, depending on the layer, so only the mean of many is a prediction. A state's shares are as the DFT code divides it among the atoms, and another division would give other shares.", "zero_of_the_shifts": "The blank only adds HfO₂ to HfO₂, which should shift nothing, yet its vacuum step lies 0.26 ± 0.05 V from that of the stack with no layer, for an unknown cause. So the zero of these shifts is unsure by about that much, and those from the blank were mostly more negative than the measured ones.", "threshold_shift_of_all_cells_V": {"mean": -0.454, "standard_error": 0.077, "cells": 128, "mean_from_the_stack_with_no_layer": -0.189}, "r2SCAN": {"vacuum_step_hafnia_less_silica_eV": -1.858, "slab_gap_eV": 2.762, "highest_filled_state_shares": {"O": 0.95, "Si": 0.04, "Hf": 0.0, "Ti": 0.02, "Li": 0.0}, "lowest_empty_state_shares": {"O": 0.2, "Si": 0.0, "Hf": 0.04, "Ti": 0.76, "Li": 0.0}, "threshold_shift_V": 0.017, "largest_force_left_eV_per_angstrom": 0.06, "dopants": {"Li": {"effective_coordination_number": 3.29, "oxygen_bond_angstrom": 2.031, "share_of_its_oxygens_on_Si": 0.57, "share_of_its_oxygens_on_Hf": 0.57}, "Ti": {"effective_coordination_number": 4.55, "oxygen_bond_angstrom": 1.853, "share_of_its_oxygens_on_Si": 0.48, "share_of_its_oxygens_on_Hf": 0.39}}, "Si_O_Si_bridges": 40, "oxygens_on_one_Si": 16, "O_O_bonds": 0}, "structure_from_the_learned_potentials": {"cell_angstrom": [10.5, 10.5, 29.0], "elements": "O Si O Si O O Si Si O Si O Si O O O O Si O O O O Si Si O O O Si O O O O O Si O O O O Si O O O O Si O O Si Si Si O O O Si O O Si O O O O O O Si Si O O O O O Si Si Si Si O Hf O O Hf O O O Hf Hf O O O Hf O Hf O Hf O O Hf O O O O Hf O O O O O Hf Hf O O Hf Hf O O Hf Hf O Hf O O Hf O O O O O O O O Hf O Hf O Hf O O O O O O Hf O O O Hf Hf Hf O O O O O Ti O Ti Li O Ti Ti O Ti O Li O O O O Ti", "tags": "001110000111110001010111100110010101011101101011111100110110000000000011112222222112121111212222121111112121222222222121111222211122121211112111111111111111111111111", "positions_angstrom": [[10.264, 2.8, 5.613], [2.263, 7.018, 7.158], [9.415, 6.929, 14.879], [5.559, 7.876, 13.46], [3.357, 6.404, 11.019], [3.798, 2.827, 8.403], [10.419, 5.594, 7.653], [8.931, 3.667, 6.122], [3.517, 6.931, 6.155], [9.511, 8.558, 14.856], [5.343, 1.238, 10.356], [3.898, 1.977, 9.852], [5.61, 1.04, 15.309], [3.27, 0.491, 9.644], [2.628, 7.058, 8.738], [5.298, 7.05, 7.978], [6.586, 6.3, 8.571], [5.656, 9.46, 13.766], [7.691, 7.498, 8.636], [8.69, 6.734, 10.87], [1.378, 5.684, 6.974], [10.049, 0.047, 12.706], [4.67, 10.429, 14.584], [9.106, 2.41, 10.047], [0.572, 0.017, 11.438], [4.754, 1.205, 6.461], [3.985, 2.627, 6.798], [4.377, 8.762, 10.187], [8.819, 0.95, 12.242], [5.816, 10.239, 8.432], [1.142, 0.468, 6.243], [0.439, 8.934, 15.61], [9.658, 3.0, 8.683], [3.886, 9.671, 15.796], [2.437, 2.69, 6.25], [2.364, 2.802, 13.544], [10.167, 6.987, 8.43], [7.191, 6.389, 11.438], [3.226, 2.529, 11.217], [5.988, 10.194, 17.959], [7.506, 3.908, 5.336], [1.761, 8.449, 10.692], [4.778, 10.282, 9.748], [3.308, 9.922, 7.553], [7.388, 2.97, 11.994], [5.055, 7.336, 6.391], [0.661, 9.505, 10.156], [9.063, 7.535, 9.503], [6.394, 5.812, 10.107], [6.134, 6.963, 14.663], [9.636, 8.946, 10.012], [3.571, 2.053, 12.787], [1.452, 8.335, 6.65], [1.031, 9.946, 8.65], [3.089, 7.712, 10.137], [0.291, 0.781, 13.978], [5.306, 8.948, 6.168], [1.649, 5.42, 13.515], [6.364, 7.66, 12.059], [5.923, 6.235, 5.526], [10.247, 4.506, 8.835], [1.723, 9.815, 7.228], [6.281, 4.722, 6.097], [6.855, 5.044, 7.586], [4.933, 3.802, 6.169], [8.547, 2.899, 7.505], [9.44, 5.187, 6.432], [0.447, 2.175, 8.098], [0.943, 2.064, 6.529], [4.836, 10.209, 7.126], [10.235, 1.58, 15.339], [8.849, 2.47, 11.65], [9.797, 2.982, 18.519], [0.646, 9.528, 17.528], [0.684, 6.561, 23.601], [0.678, 9.002, 23.662], [9.433, 2.615, 23.24], [2.429, 6.61, 21.642], [4.179, 6.56, 23.599], [2.43, 1.362, 21.658], [2.429, 7.856, 23.231], [3.926, 4.312, 18.316], [0.738, 5.516, 20.009], [9.43, 9.335, 21.849], [4.621, 4.895, 12.968], [5.932, 2.614, 23.24], [4.222, 0.148, 19.953], [6.051, 1.25, 19.427], [8.227, 9.133, 15.693], [2.377, 7.058, 19.494], [5.927, 6.614, 21.641], [2.344, 5.594, 18.156], [0.682, 5.197, 22.124], [2.43, 4.08, 21.843], [7.681, 9.003, 23.664], [0.681, 3.759, 23.659], [9.488, 7.703, 17.532], [9.43, 7.858, 23.232], [7.631, 5.44, 20.05], [4.285, 7.94, 19.322], [7.666, 7.956, 19.469], [6.226, 7.385, 17.416], [4.431, 2.516, 19.106], [9.476, 7.035, 19.609], [4.18, 10.449, 22.14], [0.702, 0.601, 19.96], [9.433, 6.61, 21.645], [7.887, 4.041, 18.543], [7.682, 10.45, 22.142], [5.932, 4.085, 21.845], [7.682, 1.317, 23.617], [2.431, 2.612, 23.24], [0.68, 10.449, 22.141], [9.434, 4.08, 21.841], [7.684, 5.197, 22.122], [0.684, 1.315, 23.617], [4.178, 9.001, 23.66], [9.307, 1.262, 19.546], [4.182, 1.315, 23.616], [0.114, 3.143, 15.097], [4.164, 5.467, 19.981], [7.966, 5.027, 16.55], [2.043, 3.158, 18.626], [5.932, 9.339, 21.853], [7.684, 3.76, 23.655], [5.931, 1.366, 21.658], [5.93, 7.857, 23.231], [0.563, 5.166, 16.608], [7.656, 9.0, 17.599], [7.607, 2.594, 19.886], [4.18, 5.196, 22.124], [2.429, 9.335, 21.849], [7.65, 0.12, 20.068], [9.431, 1.361, 21.659], [0.635, 8.178, 19.561], [7.679, 6.562, 23.595], [2.337, 8.179, 17.671], [2.589, 1.42, 19.542], [9.451, 5.413, 18.42], [5.958, 4.935, 18.243], [4.18, 3.758, 23.656], [6.039, 5.69, 16.114], [4.011, 9.392, 17.829], [5.976, 6.69, 19.447], [8.602, 1.556, 15.418], [10.105, 3.317, 12.293], [9.583, 9.114, 13.319], [9.272, 10.218, 18.174], [3.946, 7.546, 13.442], [3.283, 5.992, 12.767], [5.094, 2.406, 13.018], [6.221, 3.886, 13.07], [1.854, 10.25, 14.751], [2.469, 0.154, 18.013], [0.858, 3.766, 13.55], [9.501, 6.072, 16.478], [3.506, 0.536, 13.549], [0.674, 4.453, 18.366], [7.27, 5.358, 12.635], [2.379, 5.933, 16.239], [6.833, 2.382, 17.545], [4.176, 5.015, 16.414], [0.519, 0.868, 16.538], [6.471, 3.777, 14.957], [6.922, 2.149, 15.752]]}, "structure_after_r2SCAN": {"cell_angstrom": [10.5, 10.5, 29.0], "elements": "O Si O Si O O Si Si O Si O Si O O O O Si O O O O Si Si O O O Si O O O O O Si O O O O Si O O O O Si O O Si Si Si O O O Si O O Si O O O O O O Si Si O O O O O Si Si Si Si O Hf O O Hf O O O Hf Hf O O O Hf O Hf O Hf O O Hf O O O O Hf O O O O O Hf Hf O O Hf Hf O O Hf Hf O Hf O O Hf O O O O O O O O Hf O Hf O Hf O O O O O O Hf O O O Hf Hf Hf O O O O O Ti O Ti Li O Ti Ti O Ti O Li O O O O Ti", "tags": "001110000111110001010111100110010101011101101011111100110110000000000011112222222112121111212222121111112121222222222121111222211122121211112111111111111111111111111", "positions_angstrom": [[10.264, 2.8, 5.613], [2.263, 7.018, 7.158], [9.69, 7.27, 14.855], [5.686, 8.204, 13.374], [3.404, 6.476, 11.036], [3.798, 2.827, 8.403], [10.419, 5.594, 7.653], [8.931, 3.667, 6.122], [3.517, 6.931, 6.155], [9.789, 8.894, 14.841], [5.348, 1.261, 10.358], [3.914, 2.007, 9.846], [5.862, 1.388, 15.219], [3.266, 0.53, 9.643], [2.628, 7.058, 8.738], [5.298, 7.05, 7.978], [6.586, 6.3, 8.571], [5.826, 9.804, 13.614], [7.691, 7.498, 8.636], [8.743, 6.802, 10.854], [1.378, 5.684, 6.974], [10.205, 0.317, 12.672], [4.91, 10.768, 14.52], [9.117, 2.46, 10.066], [0.621, 0.178, 11.342], [4.754, 1.205, 6.461], [3.985, 2.627, 6.798], [4.366, 8.798, 10.178], [8.939, 1.216, 12.333], [5.816, 10.239, 8.432], [1.142, 0.468, 6.243], [0.726, 9.293, 15.558], [9.658, 3.0, 8.683], [4.204, 9.996, 15.762], [2.437, 2.69, 6.25], [2.491, 3.136, 13.488], [10.167, 6.987, 8.43], [7.234, 6.56, 11.416], [3.269, 2.649, 11.174], [6.312, 10.624, 17.91], [7.506, 3.908, 5.336], [1.748, 8.486, 10.703], [4.776, 10.312, 9.741], [3.308, 9.922, 7.553], [7.507, 3.251, 12.016], [5.055, 7.336, 6.391], [0.661, 9.558, 10.156], [9.08, 7.586, 9.474], [6.418, 5.878, 10.142], [6.289, 7.37, 14.623], [9.636, 9.005, 9.992], [3.664, 2.323, 12.752], [1.452, 8.335, 6.65], [1.031, 9.946, 8.65], [3.078, 7.756, 10.123], [0.504, 1.086, 13.896], [5.306, 8.948, 6.168], [1.748, 5.75, 13.533], [6.447, 7.89, 11.965], [5.923, 6.235, 5.526], [10.247, 4.506, 8.835], [1.723, 9.815, 7.228], [6.281, 4.722, 6.097], [6.855, 5.044, 7.586], [4.933, 3.802, 6.169], [8.547, 2.899, 7.505], [9.44, 5.187, 6.432], [0.447, 2.175, 8.098], [0.943, 2.064, 6.529], [4.836, 10.209, 7.126], [10.48, 1.912, 15.259], [8.943, 2.697, 11.657], [10.125, 3.405, 18.47], [0.97, 9.947, 17.466], [1.023, 7.068, 23.558], [1.018, 9.51, 23.619], [9.772, 3.122, 23.196], [2.769, 7.117, 21.599], [4.518, 7.067, 23.556], [2.77, 1.869, 21.615], [2.769, 8.363, 23.188], [4.246, 4.752, 18.288], [1.077, 5.975, 19.969], [9.769, 9.842, 21.806], [4.743, 5.221, 13.136], [6.272, 3.122, 23.197], [4.559, 0.608, 19.916], [6.379, 1.694, 19.369], [8.521, 9.508, 15.659], [2.703, 7.503, 19.437], [6.266, 7.121, 21.598], [2.662, 6.044, 18.092], [1.022, 5.704, 22.081], [2.77, 4.587, 21.799], [8.02, 9.51, 23.621], [1.02, 4.266, 23.615], [9.792, 8.092, 17.483], [9.77, 8.365, 23.189], [7.968, 5.903, 20.0], [4.624, 8.38, 19.259], [7.992, 8.41, 19.433], [6.588, 7.781, 17.362], [4.756, 2.96, 19.068], [9.796, 7.477, 19.55], [4.52, 10.956, 22.097], [1.038, 1.061, 19.927], [9.772, 7.117, 21.602], [8.202, 4.469, 18.509], [8.021, 10.958, 22.099], [6.271, 4.592, 21.802], [8.021, 1.824, 23.574], [2.77, 3.119, 23.197], [1.02, 10.956, 22.098], [9.774, 4.588, 21.797], [8.023, 5.704, 22.078], [1.023, 1.822, 23.574], [4.518, 9.508, 23.617], [9.649, 1.697, 19.492], [4.521, 1.822, 23.572], [0.282, 3.488, 15.008], [4.486, 5.928, 19.937], [8.273, 5.402, 16.497], [2.376, 3.608, 18.617], [6.271, 9.846, 21.809], [8.024, 4.266, 23.612], [6.27, 1.873, 21.615], [6.269, 8.364, 23.188], [0.872, 5.504, 16.56], [7.97, 9.419, 17.563], [7.938, 3.046, 19.845], [4.52, 5.703, 22.08], [2.769, 9.842, 21.806], [7.981, 0.583, 20.024], [9.771, 1.868, 21.616], [0.951, 8.619, 19.506], [8.018, 7.069, 23.552], [2.654, 8.629, 17.644], [2.929, 1.862, 19.492], [9.779, 5.823, 18.387], [6.279, 5.365, 18.203], [4.519, 4.265, 23.613], [6.341, 6.071, 16.05], [4.329, 9.834, 17.786], [6.31, 7.137, 19.386], [8.855, 1.858, 15.409], [10.214, 3.584, 12.208], [9.813, 9.378, 13.29], [9.607, 10.633, 18.136], [4.07, 7.894, 13.361], [3.398, 6.284, 12.814], [5.178, 2.72, 12.952], [6.332, 4.158, 13.101], [2.08, 10.539, 14.621], [2.8, 0.612, 17.957], [0.976, 4.096, 13.449], [9.805, 6.432, 16.447], [3.654, 0.846, 13.574], [1.005, 4.883, 18.335], [7.341, 5.643, 12.705], [2.678, 6.242, 16.159], [7.124, 2.776, 17.522], [4.49, 5.401, 16.375], [0.829, 1.249, 16.444], [6.7, 4.098, 14.966], [7.181, 2.477, 15.736]]}, "run_times": ["melt and quench of 2 cells with the learned potential PET-MAD, 64 runs (165 atoms): 2,270 to 5,485 s each on 4 vCPUs (AMD EPYC, Intel Xeon).", "r²SCAN relaxation, 128 runs (165 atoms): 124 to 843 s each on 16 vCPUs (AMD EPYC, Intel Xeon).", "HSE06 single point, 4 runs (165 atoms): 485 to 1,230 s each on 16 vCPUs (AMD EPYC, Intel Xeon)."]}